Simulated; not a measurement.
{"formula": "Ta2RuPt", "space_group": "I4/mmm", "property": "optical response and colour of a metal", "method": {"name": "r²SCAN", "program": "dft", "known_error": "In our tests on 21 metals, its reflectance near 633 nm missed the measured one by 4 percentage points in the median, but by 19 to 28 in copper, TiN and AuAl₂, and in an earlier test by 38 in VN."}, "notes": ["The spectrum is that of independent particles, without local fields or spin–orbit coupling. The free electrons' damping isn't calculated, but taken as 0.1 eV. The transitions between bands are smeared by 0.1 eV, and their lifetimes, which would smooth peaks and dips, are left out.", "A reflectance is a flat surface's at normal incidence, and the colour is that of its mirror reflection in daylight. They and ε are means over polarisations. The film is free-standing and has that mean ε, and the sunlight is AM1.5G. The sphere is far smaller than the wavelength, and a value for a range is a mean over photon energy. The dip is the lowest clear local minimum from 390 to 750 nm, and its place is only rough.", "The lowest plasmon is taken as the first energy at which ε₁ rises through zero with an ε₂ under 2, or under 5 if that zero is sharp. The strongest peak of energy loss can lie far higher. Over 8 eV ε₁ often grazes zero, so the plasmon can be many eV wide, and another zero could have counted. Its energy hasn't been tested against measurement."], "structure": {"cell": {"a": 4.066, "c": 7.705}, "sites": [["Ta", "4d", 0, 0.5, 0.25], ["Ru", "2a", 0, 0, 0], ["Pt", "2b", 0, 0, 0.5]], "relaxed_in": "r²SCAN", "starting_structure": "a calculated one from the Alexandria database"}, "values": {"unscreened_plasma_energy_of_free_electrons_eV": 6.32, "least_unscreened_plasma_energy_over_polarisations_eV": 4.93, "polarisation_of_plasmon_and_onset": "across c", "lowest_plasmon_eV": 14.26, "interband_onset_eV": null, "reflectance_percent": {"450 nm": 59, "550 nm": 55, "633 nm": 51, "650 nm": 50}, "permittivity_at_633_nm": {"ε1": 10, "ε2": 22}, "dip_in_reflectance": {"wavelength_nm": 740, "reflectance_percent": 47}, "interband_ε2": {"0.5 eV": 88, "0.75 eV": 52, "1 eV": 27, "1.25 eV": 15, "1.5 eV": 14, "2 eV": 22, "3 eV": 21, "5 eV": 11}, "colour_CIELAB": {"L*": 79, "a*": -2, "b*": -4, "C*": 4}, "sunlight_absorbed_by_an_opaque_piece_percent": 38, "daylight_through_a_10_nm_film_percent": 16, "width_of_hyperbolic_range_eV": 0.0, "absorption_of_a_small_sphere_in_water_um2_per_um3": {"400 to 700 nm": 9.9, "700 to 1350 nm": 6.2}, "mean_interband_ε2_from_800_to_2500_nm": 35}, "ground_state": {"method": "r²SCAN", "program": "dft", "energy_above_hull_meV_per_atom": 41, "magnetic_order": "none"}, "notes_on_the_results": {"notes": ["The free electrons' plasma energy is 6.32 eV (6.9 across c and 4.9 along c). The plasmon is given for light polarised across c, where the crystal conducts best. That polarisation's ε₁ first rises through zero at 1.48 eV, but with an ε₂ of 14 that is too damped to count as a plasmon. The lowest zero that is sharp, or has little loss, is the plasmon at 14.26 eV.", "Up to 8 eV, the mean ε₂ of the transitions between bands has a local peak of 31 at 2.4 eV. For light polarised across c, the ε₂ of the transitions between bands is already over 1 at 0.3 eV, the lowest energy that is looked at, so no onset is given. A clear window, in which it stays under 1 just above the plasmon, is looked for only where the plasmon lies under 5 eV.", "Between 0.5 and 5 eV, a small sphere of it in water absorbs with its most prominent peak at 1.45 eV, where its cross-section for each volume is 10 μm² per μm³ and ε is −1.4 + 13i for the polarisation that absorbs most. By 5 eV that cross-section has risen further, to 48. The sphere's plasmon needs ε₁ near −3.5 and a small ε₂.", "From 3.36 eV to 4.85 eV, ε₁ is negative for one polarisation and positive for another, and that is the widest of several such stretches. But to count as hyperbolic it has to be larger in size than ε₂ in both, and no such range is 0.05 eV wide. Within that stretch it comes nearest at 4.55 eV, where ε is −3.5 + 14i across c and 4.2 + 16i along c."]}, "run_times": {"this_property": ["r²SCAN single point with independent-particle optics (4 atoms, 972 k-points, 486-point k-mesh for the optics, 72 bands, k·p interpolation between the k-points): 40 s on 4 vCPUs (AMD EPYC)."]}}